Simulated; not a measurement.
{"formula": "NbOF3", "space_group": "Cmcm", "property": "doping limits", "method": {"name": "r²SCAN+rVV10 supercells of the charged native defects, at one k-point, corrected for their size, and set against HSE06's band edges", "program": "VASP 6.6.1, with our DFT code for the band edges and the permittivity, and pydefect 0.10.1 for the correction", "known_error": "Where two crystals' limits differed by 0.75 eV or more, the one with the lower value had reached the higher measured carrier density in 26 of 26 p-type pairs, mostly against three oxides, and 36 of 47 n-type ones, and in wide gaps the limits can be too hopeful by 0.7 eV or more."}, "notes": ["The limits are from vacancies of Nb, O and F; interstitial Nb, O and F; the antisites F on O, F on Nb, O on Nb, Nb on F, Nb on O and O on F. Net charges are in brackets, with any spin. With its electrons paired, each is taken at its usual charges, or, if it has none, at growing charges of both signs, up to one that is too great for it, and beyond 4 only as far as its ions' full charges lead. Unpaired electrons are tried where one of those states has a level for them. A listed state needn't be the defect's stable one anywhere in the gap, and at a high charge may include carriers that the host traps beside it. The supercell has 80 atoms, and its images lie 11.1 Å apart. There, at one mean-value k-point, away from Γ, VASP relaxed 75 defect structures with PBEsol, and then, with r²SCAN+rVV10, each defect's best at each charge that it held. A relaxation stops, often at its first step in the second functional, once it is predicted to gain under 4 meV more in the first or 8 meV in the second, and that gain is counted. One that runs out of steps may have up to 50 meV left. The size correction (after Kumagai and Oba) uses a static permittivity of 5 to 161 by axis.", "A limit is the Fermi level at which the first of these native defects costs nothing, and says nothing of whether a dopant dissolves or is shallow. The growth may be as rich in F as the element is at 0 K, and isn't limited by the hot gas.", "The remaining notes are on the crystal's structure and ground state.", "In a wide-gap oxide of Ti, V, Nb, Ta, Mo or W, the gap in r²SCAN+rVV10 is typically 0 to 15% below the measured edge of absorption, by our tests."], "values": {"host_band_gap_eV": 4.04, "p_type_limit_above_valence_band_eV": null, "n_type_limit_below_conduction_band_eV": null, "growth_for_these_limits": "the best for each doping", "are_only_lower_bounds": true}, "structure": {"cell": {"a": 8.184, "b": 5.575, "c": 5.615}, "sites": [["Nb", "4c", 0, 0.2236, 0.25], ["O", "4a", 0, 0, 0], ["F", "4b", 0, 0.5, 0], ["F", "8g", 0.224, 0.2902, 0.25]], "relaxed_in": "r²SCAN+rVV10", "starting_structure": "a calculated one from the Open Quantum Materials Database"}, "ground_state": {"method": "r²SCAN+rVV10", "program": "our DFT code", "energy_above_hull_meV_per_atom": 0, "magnetic_order": "none"}, "notes_on_the_results": {"notes": ["Aligned by the mean electrostatic potential, HSE06's valence-band top lies 0.71 eV below r²SCAN+rVV10's, and its conduction-band bottom 0.36 eV above r²SCAN+rVV10's, whose gap is 2.98 eV with the supercell's settings. HSE06 can make a gap this wide too narrow, and both limits too hopeful. In our tests the limits were up to 0.7 eV too hopeful in main-group oxides and nitrides, and the gaps fell shortest in salts, while those of titanates and a tantalate were about right. The chemical potentials are bounded by the crystal's competing phases, calculated in our DFT code with r²SCAN+rVV10 at 0 K, and by O₂ at 1000 K and 1 bar, with free energies from CODATA and the NIST-JANAF tables. Any lower form of its own formula is ignored.", "p-type limit: not settled, since a calculation gave no energy for interstitial F (+) and the whole cell rearranged around Nb on F (6+) and Nb on O (7+), which might pin first. The structures that did settle put it at 2.64 eV or more, counted from the valence-band top into the gap. With the Fermi level at that value, F on O (+) costs nothing. This is with chemical potentials, counted from the elements at 0 K, of −7.68 eV for Nb, −1.10 eV for O and −2.55 eV for F, in equilibrium with O₂ gas at 1000 K and 1 bar and solid NbO₂F from our own calculations. The limit depends on how stable solid NbO₂F really is, for which only a predicted structure was used.", "In that growth, with the Fermi level at the valence-band top, the formation energies, in the order in which the donors would pin it, are −2.64 eV for F on O (+), −12.32 eV for interstitial Nb (5+), −2.19 eV for the F vacancy (+), −10.33 eV for Nb on F (5+, spin 1/2), −7.98 eV for interstitial Nb (4+, spin 1/2), −2.99 eV for the O vacancy (2+), −7.30 eV for Nb on O (5+), −5.11 eV for Nb on F (4+), −4.31 eV for Nb on O (4+, spin 1/2), −1.61 eV for Nb on F (3+, spin 1/2), −0.48 eV for the O vacancy (+, spin 1/2), −1.11 eV for Nb on O (3+) and 2.12 eV for Nb on F (2+). F on O (+) has 2 Nb at 2.01 Å, where O had 2 Nb at 1.88 Å.", "n-type limit: not settled, since a calculation gave no energy for the Nb vacancy (5−) and interstitial F (−), which might pin first. The structures that did settle put it at −1.16 eV or more, counted from the conduction-band bottom into the gap. Only with the Fermi level at that value would F on Nb (6−) and O on F (−) cost nothing. This is with chemical potentials, counted from the elements at 0 K, of −1.14 eV for Nb, −3.89 eV for O and −3.81 eV for F, in equilibrium with solid Nb₂F₅ from the Materials Project.", "In that growth, with the Fermi level at the conduction-band bottom, the formation energies, in the order in which the acceptors would pin it, are 6.95 eV for F on Nb (6−), 1.16 eV for O on F (−), 3.38 eV for interstitial O (2−), 9.06 eV for F on Nb (5−, spin 1/2), 10.48 eV for F on Nb (4−), 12.51 eV for F on Nb (3−, spin 1/2), 4.64 eV for interstitial O (−, spin 1/2), 16.29 eV for O on Nb (3−), 15.71 eV for F on Nb (2−, spin 1), 17.08 eV for O on Nb (2−, spin 1/2) and 19.11 eV for O on Nb (−). F on Nb (6−) has 1 Nb at 1.92 Å, 1 F at 2.30 Å and 1 O at 2.32 Å, where Nb had 4 F at 1.87 to 2.08 Å and 2 O at 1.88 Å (of which 2 O are now 3.57 to 4.23 Å away and 3 F are now 2.54 to 2.98 Å away), and lies 2.4 Å off the site, and one F atom has moved 1.4 Å off its site.", "Interstitial Nb (6+) and O on Nb (+) are left out, since each doesn't hold that charge here, and takes electrons from the valence band or from distant atoms. Nb on O (+), Nb on O (6+), the F vacancy (−), O on Nb (5−), O on Nb (4−), Nb on F (2−), Nb on F (−) and Nb on O (−) are left out, since each doesn't hold that charge here, and gives electrons to the conduction band or to distant atoms. F on Nb (2+) and F on Nb (4+) are left out, since each gave no energy, so a limit may in truth lie deeper in the gap. Whether a defect holds a charge was tested only in PBEsol or r²SCAN, so a state that is left out might be held with the Fermi level between r²SCAN's band edge and HSE06's. One of the runs for each of O on Nb (+), Nb on F (2+), Nb on F (6+) and F on Nb (6−) gave no usable energy, so a cheaper form may have been missed. A hole or an electron in a wide orbital that is made of a band's own states is taken to move with that band's edge from r²SCAN to HSE06. The formation energies above include that change, which is 0.36 eV for interstitial Nb (4+, spin 1/2) and 0.72 eV for Nb on F (4+)."]}, "run_times": {"this_property": ["Our DFT code, r²SCAN single point, 2 runs (10 atoms): 5 s (72 k-points) and 8 s (300 k-points) on 4 vCPUs (AMD EPYC).", "Our DFT code, r²SCAN single point with band energies, 2 runs (10 atoms, 72 k-points): 7 s (bands at 4 k-points) and 9 s (bands at 92 k-points) on 4 vCPUs (AMD EPYC).", "Our DFT code, HSE06 single point (10 atoms, 48 k-points): 16 s on 16 vCPUs (AMD EPYC).", "Our DFT code, r²SCAN single point with band energies (10 atoms, 180 k-points, bands at 4 k-points): 6 s on 4 vCPUs (AMD EPYC).", "Our DFT code, r²SCAN DFPT Γ-point phonons, permittivity and Born charges with their ground state (10 atoms, 72 k-points, further k-points of its own for the field's response): 31 s on 16 vCPUs (AMD EPYC).", "pydefect, finite-size charge corrections, 89 runs: 2 to 4 s each on 4 vCPUs, summing to 3.8 min.", "Its runs, timed or not, include those on the perfect crystal, and any on an element, but not those behind its hull of competing phases."]}}